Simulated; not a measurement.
{"subject": "Segregation of F to the coincidence interface of Mo(110) with Ta-terminated WC-type TaN(0001)", "series": ["Guests at the coincidence interface of Mo(110) with Ta-terminated WC-type TaN(0001), in which the guest changes", "F at the interfaces of Mo (bcc), in which the other material or the faces that meet changes"], "method": "Plane-wave PAW r²SCAN, at a cutoff of 570 eV, with no spin–orbit coupling, zero-point energy or entropy. The periodic cell has 188 sites and one guest for every 1.05 nm² of the interface, 7.7 Å from its images. Its size is fixed, and its second interface, whose atoms are held, is 13.5 Å away across the Mo. The learned potential PET-MAD proposed forms at the interface from 108 starts. r²SCAN relaxed 8 of those forms, mostly the likeliest to be lowest. The perfect crystal, in a cell of 128 sites, was searched likewise. The starts had the guest both on sites and in holes, and an atom that it replaces goes to the perfect crystal. A guest beside a vacancy wasn't tried, and a large one may lie lower there. Nor was it tried on the sites of the TaN or inside that, where it may lie lower. Relaxations ran to 0.015 eV/Å, looser than the program's default, on 3 k-points with a Gaussian smearing of 0.25 eV. Each energy is a single point on 23 k-points, at a smearing of 0.15 eV, with a search for lower electronic states, extrapolated to no smearing. In those the program solves a few k-points and interpolates to the rest, which isn't its default, and the search's trials take a coarser mesh. The other cells' meshes are about as dense. The other methods are such single points on r²SCAN's lowest structures, scaled to their own volume of Mo: PBEsol (510 eV, lengths × 0.9932) and RPBE (510 eV, lengths × 1.008). Neighbours are an element's atoms up to 1.25 times as far as its nearest. A segregation energy is a form's energy less that of the guest's lowest form in the perfect crystal, so a negative one means that the interface binds it. Whether the guest would dissolve or precipitate isn't tested.", "known_errors": "In our tests on 6 cases at interfaces, twice the area moved the lowest segregation energy by 0.04 eV on average (8% of the mean size, and at most 0.11 eV), and the change in the work of separation by 0.07 eV on average (8% of the mean size, and at most 0.18 eV). Harder searches on other potentials found a form over 0.05 eV lower, in the bulk or at the interface, in none of 20 random cases, and on the faces in 4 of 20. None of those tests had a compound wire or SiO2. ", "lab_check": "Too few measurements could be compared to pass or fail our segregation energies at interfaces. Against the only one, a loosely measured enthalpy at Al's interface with Al₂O₃, r²SCAN bound the guest too weakly, by 57% of the measured size.", "clean_interface": {"method": "r²SCAN", "surface_cells_of_wire_and_partner": [15, 14], "angle_between_their_shortest_lattice_vectors_deg": 0.4, "wire_strain_percent": 0, "partner_principal_strains_percent": [1.4, -0.7], "wire_thickness_A": 13.5, "partner_thickness_A": 11.0, "wire_atoms_in_a_full_layer": 15, "wire_atoms_added_at_the_interface": 0, "wires_outer_layers": [{"atoms": 15, "spacing_from_the_partners_first_layer_A": 2.37}], "pairs_across_the_interface": {"Mo-N": {"shortest_A": 3.87}, "Mo-Ta": {"shortest_A": 2.72, "within_3.89_A": {"pairs_per_nm2": 53.2, "mean_A": 3.09}}}, "work_of_separation_J_m2": 5.8, "work_of_parting_one_layer_within_the_wire_J_m2": 6.04, "found_by": "learned potentials' searches over translations and the number of the wire's atoms, with the lowest forms relaxed in r²SCAN. The orientation and termination were chosen, and the interface was kept sharp."}, "in_the_perfect_crystal": [{"form": "in place of Mo", "r²SCAN": {"site_without_the_guest": {"neighbours": "14 Mo at a mean 2.91 Å", "Voronoi_volume_A3": 15.6}, "guest_off_that_site_A": 1.08, "guest_to_neighbours_A": {"Mo": [2.16, 2.32, 2.32, 2.33, 2.33]}, "guest_Voronoi_volume_A3": 14.8, "largest_move_of_the_host_A": 0.09, "guest_Bader_charge_e": -0.79}}, {"form": "interstitial", "r²SCAN": {"nearest_site_of_the_clean_cell_A": 1.76, "guest_to_neighbours_A": {"Mo": [2.03, 2.03, 2.03, 2.03]}, "guest_Voronoi_volume_A3": 11.0, "largest_move_of_the_host_A": 0.28, "guest_Bader_charge_e": -0.82, "above_the_lowest_eV": 0.34}}], "at_the_interface": [{"form": "interstitial, 0.7 Å from the plane, towards the TaN", "such_places_per_nm2": 0.95, "r²SCAN": {"nearest_site_of_the_clean_cell_A": 1.76, "guest_to_neighbours_A": {"Ta": [2.02, 2.02, 2.04], "Mo": [2.26, 2.82], "N": [2.58, 2.58, 2.67]}, "guest_Voronoi_volume_A3": 11.0, "largest_move_of_the_host_A": 0.28, "guest_Bader_charge_e": -0.83, "segregation_energy_eV": -1.91}}, {"form": "interstitial, 0.6 Å from the plane, towards the TaN", "such_places_per_nm2": 0.95, "r²SCAN": {"nearest_site_of_the_clean_cell_A": 1.78, "guest_to_neighbours_A": {"Ta": [2.03, 2.04, 2.06], "Mo": [2.36, 2.49, 2.92], "N": [2.66, 2.69, 2.71]}, "guest_Voronoi_volume_A3": 11.1, "largest_move_of_the_host_A": 0.31, "guest_Bader_charge_e": -0.84, "segregation_energy_eV": -1.87}}, {"form": "interstitial, 0.6 Å from the plane, towards the TaN", "such_places_per_nm2": 0.95, "r²SCAN": {"nearest_site_of_the_clean_cell_A": 1.79, "guest_to_neighbours_A": {"Ta": [2.04, 2.04, 2.09], "Mo": [2.29, 2.47, 2.84], "N": [2.69, 2.71, 2.77]}, "guest_Voronoi_volume_A3": 11.0, "largest_move_of_the_host_A": 0.29, "guest_Bader_charge_e": -0.84, "segregation_energy_eV": -1.87}}, {"form": "interstitial, 0.6 Å from the plane, towards the TaN", "such_places_per_nm2": 0.95, "r²SCAN": {"nearest_site_of_the_clean_cell_A": 1.81, "guest_to_neighbours_A": {"Ta": [2.03, 2.04, 2.07], "Mo": [2.24, 2.57], "N": [2.67, 2.7, 2.75]}, "guest_Voronoi_volume_A3": 10.9, "largest_move_of_the_host_A": 0.27, "guest_Bader_charge_e": -0.84, "segregation_energy_eV": -1.82}}, {"form": "interstitial, 0.6 Å from the plane, towards the TaN", "such_places_per_nm2": 0.95, "r²SCAN": {"nearest_site_of_the_clean_cell_A": 1.77, "guest_to_neighbours_A": {"Ta": [2.02, 2.03, 2.06], "Mo": [2.21, 2.66], "N": [2.64, 2.69, 2.71]}, "guest_Voronoi_volume_A3": 10.8, "largest_move_of_the_host_A": 0.3, "guest_Bader_charge_e": -0.84, "segregation_energy_eV": -1.72}}, {"form": "interstitial, on the plane", "such_places_per_nm2": 0.95, "r²SCAN": {"nearest_site_of_the_clean_cell_A": 1.81, "guest_to_neighbours_A": {"Ta": [2.04, 2.09, 2.2], "Mo": [2.13, 2.21], "N": [2.54]}, "guest_Voronoi_volume_A3": 10.8, "largest_move_of_the_host_A": 0.33, "guest_Bader_charge_e": -0.85, "segregation_energy_eV": -1.36}}], "lowest_form": {"segregation_energy_eV": {"r²SCAN": -1.91, "PBEsol": -1.62, "RPBE": -1.46}, "agreement": "The methods agree on the sign. In r²SCAN, PBEsol and RPBE the interface binds the guest. They span 0.45 eV, or 24% of the largest."}, "cohesion": {"method": "The cell is parted between its two materials by 13 Å of vacuum, with a dipole correction, and relaxed. The change in the work of separation is the guest's energy on the faces less that in its lowest form at the interface (Rice and Wang's measure), so a positive one strengthens it and a negative one embrittles it. This is ideal brittle parting, with no plasticity, and it matters only as far as the guest gathers there. r²SCAN relaxed 8 of the potential's forms on the faces. The two materials stay joined at the cell's second interface.", "lab_check": "This sort missed its lab check, of the sign of a guest's effect on adhesion. With the guest in the lowest form that counted on either face, r²SCAN (in some cases r²SCAN+rVV10) had the right sign in 12 of 13 cases where it lowers a measured adhesion, and in 6 of 11 where it raises one (3 of 11 before we found values on oxides' faces unsound, and stopped counting them). With the guest kept on the wire's face those were 9 of 13 and 9 of 11. Most of the measurements are loose, and a bare face can be far more reactive than a real one.", "doubts": ["Some of these results are doubtful; see the notes after them."], "with_the_guest_on_the_face_of_the_wire": {"form": "added, 1.5 Å beyond the outermost plane of the face of Mo", "r²SCAN": {"guest_to_neighbours_A": {"Mo": [2.15, 2.28, 2.28]}, "largest_move_of_the_host_A": 0.09, "guest_Bader_charge_e": -0.75, "change_in_work_function_eV": 0.01, "segregation_energy_eV": -5.3}, "change_in_work_of_separation_eV_per_guest": {"r²SCAN": -3.38, "PBEsol": -3.62, "RPBE": -3.66}, "at_this_coverage": {"r²SCAN": {"J_m2": -0.51, "percent_of_the_clean_work": -8.9}}, "agreement": "The methods agree on the sign. In r²SCAN, PBEsol and RPBE it lowers the work of this parting, which isn't the easiest. They span 0.28 eV, or 8% of the largest."}, "with_the_guest_on_the_face_of_the_other_material": {"form": "added, 1.3 Å beyond the outermost plane of the face of TaN", "r²SCAN": {"guest_to_neighbours_A": {"Ta": [2.2, 2.2, 2.21], "N": [2.78]}, "largest_move_of_the_host_A": 0.05, "guest_Bader_charge_e": -0.78, "change_in_work_function_eV": -0.08, "segregation_energy_eV": -6.29}, "change_in_work_of_separation_eV_per_guest": {"r²SCAN": -4.38, "PBEsol": -4.51, "RPBE": -4.5}, "at_this_coverage": {"r²SCAN": {"J_m2": -0.67, "percent_of_the_clean_work": -11.5}}, "agreement": "The methods agree on the sign. In r²SCAN, PBEsol and RPBE it lowers the work of separation of the interface. They span 0.13 eV, or 3% of the largest."}, "notes_on_the_results": {"doubts": ["In r²SCAN, on the faces, the cell without the guest is magnetic, which may be an artefact."]}}, "structure": {"about": "The lowest form at the interface, relaxed in r²SCAN, in Å, from the guest outwards. The interface is normal to z.", "cell": [[0.0, 7.718, 0.0], [-13.643, 0.0, 0.0], [-0.869, -1.413, 24.556]], "atoms": "F 0.00 0.00 0.00; Ta -1.92 -0.41 0.48; Ta 1.48 -1.30 0.49; Ta 0.24 1.98 0.46; Mo -0.16 -1.06 -1.99; N 1.62 0.55 1.93; N -0.37 -1.61 1.98; N -1.36 1.22 1.95; Mo -1.12 1.58 -2.05; Mo 1.66 1.66 -1.97; Ta -0.73 -3.12 0.48; Mo 2.59 -0.86 -1.98; Ta 3.22 0.95 0.46; Ta -2.65 2.38 0.46; Mo -2.90 -1.10 -1.93; Ta 1.27 -1.09 3.36; Ta 0.29 1.68 3.35; Ta -1.66 -0.49 3.36; N 0.62 3.37 1.97; N 2.61 -2.26 1.96; N -3.31 -1.02 1.96; Mo 0.74 -3.56 -1.91; Mo 0.74 0.31 -4.20; Ta 2.31 3.75 0.49; Mo -3.80 1.49 -1.90; Ta -3.66 -2.64 0.47; Mo -2.01 -3.66 -1.94; Mo -2.01 0.28 -4.17; Ta 4.28 -1.80 0.47; Ta -4.64 0.12 0.47; Ta -0.69 -3.25 3.37; Ta 3.22 1.08 3.36; N -2.33 -3.76 1.95; Ta -2.64 2.27 3.36; Mo -1.08 -2.27 -4.15; N 3.57 2.69 1.94; N 4.54 -0.06 1.93; N -4.27 1.72 1.96; Mo 1.66 -2.24 -4.18; N -0.36 -1.60 4.80; Mo 4.38 1.75 -1.90; N 1.59 0.57 4.80; Mo -0.17 2.89 -4.19; N -1.33 1.16 4.80; Mo 3.47 -3.40 -1.93; Mo 3.49 0.35 -4.14; Ta 2.25 -3.87 3.37; Ta -3.62 -2.70 3.37; Ta 4.21 -1.68 3.37; Mo 5.29 -0.86 -1.87; Mo 2.56 2.92 -4.15; Ta -4.59 0.04 3.37; Mo -2.92 2.87 -4.15; N 0.62 3.34 4.80; N 2.57 -2.20 4.81; N -3.28 -1.05 4.81; Mo -5.62 -1.00 -1.87; Mo -3.82 -2.28 -4.13; Ta 5.21 3.18 0.46; Ta 6.16 0.48 0.47; Mo -4.71 -3.62 -1.88; Ta -5.56 2.80 0.48; Mo -4.73 0.30 -4.12; Mo 4.39 -2.23 -4.12; Mo -0.18 -0.97 -6.38; Ta 1.26 -1.08 6.25; Ta 0.29 1.69 6.24; N -5.23 -3.27 1.97; Ta -1.66 -0.49 6.25; N 5.52 -2.81 1.96; N -6.20 -0.54 1.96; N -2.31 -3.80 4.81; N 3.54 2.74 4.81; N 4.52 -0.02 4.81; N -4.26 1.69 4.81; Mo -1.10 1.60 -6.38; Mo 1.66 1.61 -6.37; Ta -6.52 -2.22 0.48; Mo 2.58 -0.97 -6.37; Mo -6.53 1.62 -1.86; Ta 5.17 3.28 3.37; Ta 6.14 0.54 3.37; Ta -5.56 2.78 3.37; Mo -2.91 -0.98 -6.37; Ta -0.69 -3.25 6.25; N 6.48 2.19 1.95; Ta 3.21 1.09 6.25; Ta -2.63 2.26 6.25; Mo 5.30 2.92 -4.11; Mo 6.20 -3.47 -1.86; Mo 6.20 0.34 -4.10; Mo -5.63 2.88 -4.10; Mo -3.82 1.60 -6.36; Mo 0.74 4.18 -6.37; Ta -6.53 -2.20 3.38; Ta 2.24 -3.86 6.25; Ta -3.61 -2.71 6.25; Ta 4.19 -1.68 6.26; Ta -4.58 0.04 6.25; N 5.49 -2.77 4.82; N -0.37 -1.57 7.66; N -5.23 -3.28 4.82; N 1.58 0.57 7.67; N -1.34 1.19 7.66; N -6.20 -0.54 4.82; Mo -2.01 4.17 -6.38; Mo 4.39 1.62 -6.35; Mo -6.54 -2.25 -4.10; Mo 5.30 -0.96 -6.35; N 6.47 2.20 4.82; Mo 3.48 4.19 -6.36; N 0.60 3.36 7.66; N 2.56 -2.22 7.68; N -3.28 -1.03 7.66; Mo -5.63 -0.97 -6.35; Mo 0.74 0.32 -8.59; Ta 5.16 3.29 6.26; Ta 6.14 0.54 6.26; Ta -5.56 2.78 6.26; Mo -2.00 0.31 -8.61; N -2.31 -3.77 7.66; N 3.54 2.71 7.69; N 4.52 -0.06 7.69; N -4.25 1.71 7.67; Mo -4.73 4.17 -6.36; Mo -1.09 -2.27 -8.60; Mo 1.65 -2.26 -8.59; Mo -0.18 2.89 -8.59; Mo -6.54 1.61 -6.35; Mo 3.49 0.32 -8.59; Ta 1.26 -1.08 9.13; Ta 0.28 1.74 9.12; Ta -1.67 -0.39 9.14; Ta -6.53 -2.20 6.26; Mo 2.57 2.89 -8.59; Mo -2.91 2.88 -8.61; Mo -3.82 -2.26 -8.61; Ta -0.70 -3.17 9.13; Ta 3.22 1.00 9.14; Ta -2.64 2.37 9.15; Mo 6.20 4.19 -6.35; Mo -4.73 0.32 -8.61; N -5.22 -3.28 7.67; N 5.50 -2.81 7.69; N -6.19 -0.56 7.67; Mo 4.39 -2.25 -8.59; Ta -3.61 -2.63 9.15; Ta 2.24 -3.90 9.13; Ta -4.58 0.07 9.15; Ta 4.21 -1.79 9.15; N 6.48 2.17 7.68; Mo 5.30 2.90 -8.59; Mo 6.21 0.33 -8.60; Mo -5.63 2.89 -8.61; Mo -0.16 -1.00 -10.80; Mo -1.08 1.57 -10.81; Ta 5.19 3.17 9.15; Mo 1.66 1.60 -10.78; Ta 6.17 0.45 9.15; Ta -5.54 2.76 9.15; Mo 2.56 -0.97 -10.78; Mo -2.90 -0.99 -10.84; Mo 7.11 -2.25 -8.60; Ta -6.51 -2.26 9.15; Mo 0.75 4.16 -10.79; Mo -3.81 1.59 -10.85; Mo -0.14 -1.15 11.56; Mo -1.05 1.39 11.57; Mo 1.69 1.46 11.52; Mo -2.00 4.15 -10.82; Mo 4.39 1.62 -10.81; Mo 2.61 -1.07 11.54; Mo -2.84 -1.21 11.51; Mo 3.47 4.19 -10.79; Mo 5.30 -0.95 -10.82; Mo 0.77 -3.70 11.52; Mo -3.74 1.39 11.48; Mo -5.62 -0.96 -10.85; Mo -1.94 -3.78 11.55; Mo 4.43 1.58 11.53; Mo -4.71 4.18 -10.86; Mo 3.53 -3.60 11.56; Mo 5.33 -0.98 11.50; Mo -5.57 -1.10 11.46; Mo -4.65 -3.72 11.47; Mo 7.12 1.62 -10.84; Mo 6.21 4.20 -10.83; Mo -6.48 1.52 11.47; Mo 6.24 -3.58 11.48"}, "run_times": ["relaxations with the learned potential PET-MAD, which propose the guest's sites, 4 runs (128 to 188 atoms): 80 to 417 s each on 16 vCPUs (AMD EPYC, Intel Xeon).", "r²SCAN relaxation, 3 runs (128 to 129 atoms): 215 to 326 s each on 8 vCPUs (AMD EPYC).", "r²SCAN relaxation, in which at least one calculation stopped for want of memory: 594 s on 8 vCPUs (AMD EPYC).", "r²SCAN relaxation, 11 runs (129 to 189 atoms): 245 to 788 s each on 16 vCPUs (AMD EPYC, Intel Xeon).", "r²SCAN single point, with a search for lower electronic states, in the DFT code, 3 runs (128 to 129 atoms): 343 to 412 s each on 16 vCPUs (AMD EPYC).", "PBEsol stresses of the perfect crystal, for its lattice, in the DFT code (1 atoms): 5 s on 16 vCPUs (AMD EPYC).", "PBEsol single point, with a search for lower electronic states, in the DFT code, 2 runs (128 atoms): 33 to 34 s each on one H200.", "RPBE stresses of the perfect crystal, for its lattice, in the DFT code (1 atoms): 4 s on 16 vCPUs (AMD EPYC).", "RPBE single point, with a search for lower electronic states, in the DFT code, 2 runs (128 atoms): 18 to 21 s each on one H200.", "r²SCAN single point, with a search for lower electronic states, in the DFT code, in which at least one calculation stopped for want of memory (188 atoms): 4,921 s on 16 vCPUs (Intel Xeon).", "r²SCAN single point, with a search for lower electronic states, in the DFT code, 7 runs (188 to 189 atoms): 814 to 2,866 s each on 32 vCPUs (AMD EPYC, AMD EPYC 9755, Intel Xeon).", "PBEsol single point, with a search for lower electronic states, in the DFT code, 6 runs (188 to 189 atoms): 33 to 86 s each on one H100.", "RPBE single point, with a search for lower electronic states, in the DFT code, 6 runs (188 to 189 atoms): 33 to 82 s each on one H100.", "r²SCAN relaxation, 11 runs (187 to 189 atoms): 22 to 42 s each on one H100.", "r²SCAN single point, with a search for lower electronic states, in the DFT code, 4 runs (188 to 189 atoms): 146 to 409 s each on one H100."]}